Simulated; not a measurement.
{"formula": "Sr2NiRh4As3", "space_group": "P-4m2", "property": "plasma frequency and Fermi velocity", "method": {"name": "r²SCAN", "program": "The DFT code and BoltzTraP2 26.3.1", "known_error": "In our tests on 28 metals, its plasma frequencies missed the measured ones by 13% in the median and were mostly too high, most of all in the magnets Fe and FeSn, at 1.7 and 2.6 times the measured."}, "notes": ["BoltzTraP2 interpolated the bands from 288 irreducible k-points. The sums over the Fermi surface are at 300 K, without spin–orbit coupling. The plasma frequency is Drude's, unscreened. All electrons are taken to have one mean free path λ, which isn't calculated. Correlations that make electrons heavier are left out.", "These are the figures of the magnetic order that is given, and can change much with that order.", "The remaining notes are on the crystal's structure and ground state.", "r²SCAN can give a metal moments that are too large, or that the real one lacks, and can choose the wrong order."], "caution": "The crystal's structure or ground state is in some doubt; see the notes after the results.", "values": {"plasma_frequency_eV": 2.83, "rms_fermi_velocity_1e5_m_per_s": 3.27, "resistivity_times_mean_free_path_1e-16_ohm_m2": 22.0, "lowest_plasma_frequency_eV": 2.38, "highest_plasma_frequency_eV": 3.02, "resistivity_times_mean_free_path_along_best_axis_1e-16_ohm_m2": 19.3, "resistivity_times_mean_free_path_along_worst_axis_1e-16_ohm_m2": 30.4, "spin_polarisation_of_current_percent": 29}, "structure": {"cell": {"a": 4.246, "c": 10.057}, "sites": [["Sr", "2g", 0, 0.5, 0.2424], ["Ni", "1a", 0, 0, 0], ["Rh", "1c", 0.5, 0.5, 0.5], ["Rh", "1d", 0, 0, 0.5], ["Rh", "2g", 0, 0.5, 0.8789], ["As", "1b", 0.5, 0.5, 0], ["As", "2g", 0, 0.5, 0.6352]], "relaxed_in": "r²SCAN", "starting_structure": "a calculated one from the Alexandria database"}, "ground_state": {"method": "r²SCAN", "program": "dft", "energy_above_hull_meV_per_atom": 41, "magnetic_order": "ferromagnetic", "kind_of_order_is_decided_in_this_method": false}, "notes_on_the_results": {"notes": ["The plasma frequency is 3.02 eV in the ab plane and 2.38 along c, with a root mean square of 2.83.", "The resistivity times λ is 19.3 × 10⁻¹⁶ Ω m² in the ab plane and 30.4 along c, with a harmonic mean of 22.0.", "The mean plasma frequency is 2.27 eV for the majority spin and 1.68 eV for the minority spin, which add in squares. In these sums the two spins have 0.29 and 0.23 states per eV and atom, with root-mean-square velocities of 3.51 and 2.93 × 10⁵ m/s. With one relaxation time, the current's spin polarisation is 29%, in favour of the majority spin.", "The remaining notes are on the crystal's structure and ground state.", "The magnetic order is undecided, since the lowest states are too close to rank with confidence."]}, "run_times": {"this_property": ["r²SCAN single point with band energies, 5 runs (10 atoms, 512 k-points, spin-polarised): from 27 s (bands at 50 k-points) to 68 s (bands at 320 k-points) on 16 vCPUs (AMD EPYC), summing to 4.0 min.", "BoltzTraP2, band interpolation and Boltzmann transport, 3 runs (10 atoms, 18 bands): from 4 s (50 irreducible k-points) to 5 s (288 irreducible k-points) on 4 vCPUs (AMD EPYC), summing to 13 s.", "Together these used 65 vCPU-minutes."]}}